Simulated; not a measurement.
{"guest": "O", "face": "TaSi₂(10-12)", "about": "O in place of Ta, from the face inwards. That bears on whether it gathers at the face of a growing film of TaSi2, or is buried in it. The face was cut from the crystal with a = 4.80, c = 6.59 Å, with Si outermost.", "method": "Plane-wave PAW DFT in VASP 6.6.1, with its usual datasets at 450 eV. rev-vdW-DF2 made the structures, from the proposals of the learned potential PET-MAD. RPBE, BEEF-vdW and r²SCAN+rVV10 are single points on those, with all lengths scaled to each one's own lattice. The face is an ideal one, in a small cell with no other defect, and energies are electronic unless they say otherwise. The slab is Ta24Si52, 10.2 Å thick with its lowest 24 atoms held, in a cell of 1.02 nm² by 23.9 Å. Its k-mesh is 2×2 shifted for structures and 4×3 shifted for energies, which are extrapolated from a Gaussian smearing of 0.2 eV, and have a dipole correction. The slab's runs have no spin, and each state was tested for a magnet from one start in rev-vdW-DF2. As the clean slab relaxed, an atom moved by 0.37 Å from the ideal cut. Against rev-vdW-DF2's, lengths are +0.6% in RPBE, +0.0% in BEEF-vdW, -0.5% in r²SCAN+rVV10. The guest is counted from H2O less H2, in the gas, and the atom that it replaces from solid Ta, which needn't be in equilibrium with this compound.", "search": "One Ta atom was replaced in each of 4 of its planes. At each site, PET-MAD relaxed 32 starts up to 1.5 Å off the site, and DFT the lowest one or two that stayed within 2.4 Å of it and left the other atoms on theirs. Any structure in which whole planes of the film had slid was set aside, even if lower, since these values are for the unfaulted film. The guest may be lower between the atoms, on top of the face, or where a neighbour has filled the site, none of which is sought here, and nor is any barrier.", "known_errors": ["Our check against measurements, mostly quoted ones, had only lone atoms in pure metals, with no halogen and only two on a lattice site. It added the interstitials' zero-point energies. For the deepest H's energy against the enthalpy of solution in the bulk, in 14 cases (H), rev-vdW-DF2 was off by a mean 0.11 eV (24% of their mean size), and by 21% in the changes between them, which met our mark. The first figure is 42% in RPBE, 52% in BEEF-vdW and 23% in r²SCAN+rVV10. For the face's state against the deepest, beside the enthalpy of segregation, in 15 cases (C, S, Si and H), rev-vdW-DF2 was off by a mean 0.29 eV (23% of their mean size), and by 56% in the changes between them, which missed our mark. The first figure is 25% in RPBE, 25% in BEEF-vdW and 30% in r²SCAN+rVV10. Those on a lattice site were off by 0.70 eV (50%) and 0.75 eV (79%), against measurements that we had marked beforehand as weak.", "In random samples, the differences between a case's states and tops moved by a mean 0.01 eV (1% of their mean size) and at most 0.10 eV, in 174 cases, with two more k-points each way in rev-vdW-DF2. Lone atoms' formation energies then moved by a mean 0.01 eV (1% of their mean size) and at most 0.14 eV, in 171 cases. The Bader charges' grid wasn't tested.", "Our DFT code, a second code with its own datasets, differed on the energies between states and tops by a mean 0.02 eV (1% of their mean size) and at most 0.14 eV, in 122 cases, and in r²SCAN+rVV10 by a mean 0.02 eV (1% of their mean size) and at most 0.15 eV, in 122 cases. It didn't repeat the formation energies.", "On lattice sites, a larger slab moved those differences in rev-vdW-DF2 by a mean 0.11 eV (13% of their mean size) and at most 0.53 eV, in 18 cases, and the formation energies by a mean 0.09 eV (5% of their mean size) and at most 0.59 eV, in 20 cases.", "Between the atoms, a larger slab moved those differences in rev-vdW-DF2 by a mean 0.08 eV (4% of their mean size) and at most 0.37 eV, in 9 cases, and the formation energies by a mean 0.05 eV (4% of their mean size) and at most 0.20 eV, in 9 cases.", "With three times the starts, on the same potential, 1 of 119 states and 1 of 15 tops were new or over 0.05 eV lower."], "sites": [{"site_under_the_outermost_atoms_Å": 0.8, "the_guest_lies": "beside or over the vacancy, rather than in it", "formation_energy_eV": {"rev-vdW-DF2": 1.56, "RPBE": 1.99, "BEEF-vdW": 1.72, "r²SCAN+rVV10": 1.84, "range": "0.43 eV, 24% of their mean size", "signs": "agree"}, "energy_over_that_at_4.2_Å_eV": {"rev-vdW-DF2": -2.27, "RPBE": -2.33, "BEEF-vdW": -2.51, "r²SCAN+rVV10": -2.37, "range": "0.24 eV, 10% of their mean size", "signs": "agree"}, "in_rev-vdW-DF2": {"move_off_the_site_Å": 1.3, "height_over_the_clean_face's_outermost_atoms_Å": 0.33, "nearest_neighbours_Å": {"Si": [1.7, 1.72]}, "bader_charge_e": -1.57, "largest_move_of_a_film_atom_Å": 1.33, "it_and_its_neighbours_Å": "O 0.00 0.00 0.33; Si -1.02 1.23 -0.25; Si 1.43 -0.63 -0.38"}}, {"site_under_the_outermost_atoms_Å": 1.2, "the_guest_lies": "beside or over the vacancy, rather than in it", "formation_energy_eV": {"rev-vdW-DF2": 1.46, "RPBE": 1.8, "BEEF-vdW": 1.61, "r²SCAN+rVV10": 1.76, "range": "0.34 eV, 21% of their mean size", "signs": "agree"}, "energy_over_that_at_4.2_Å_eV": {"rev-vdW-DF2": -2.37, "RPBE": -2.52, "BEEF-vdW": -2.62, "r²SCAN+rVV10": -2.45, "range": "0.25 eV, 10% of their mean size", "signs": "agree"}, "in_rev-vdW-DF2": {"move_off_the_site_Å": 2.1, "height_over_the_clean_face's_outermost_atoms_Å": 0.45, "nearest_neighbours_Å": {"Si": [1.69, 1.74]}, "bader_charge_e": -1.55, "largest_move_of_a_film_atom_Å": 0.64, "it_and_its_neighbours_Å": "O 0.00 0.00 0.45; Si -1.09 -0.91 -0.48; Si 0.30 1.62 -0.12"}}, {"site_under_the_outermost_atoms_Å": 3.3, "the_guest_lies": "beside or over the vacancy, rather than in it", "formation_energy_eV": {"rev-vdW-DF2": 3.33, "RPBE": 3.84, "BEEF-vdW": 3.72, "r²SCAN+rVV10": 3.67, "range": "0.51 eV, 14% of their mean size", "signs": "agree"}, "energy_over_that_at_4.2_Å_eV": {"rev-vdW-DF2": -0.5, "RPBE": -0.48, "BEEF-vdW": -0.51, "r²SCAN+rVV10": -0.54, "range": "0.06 eV, 12% of their mean size", "signs": "agree"}, "in_rev-vdW-DF2": {"move_off_the_site_Å": 1.41, "height_over_the_clean_face's_outermost_atoms_Å": -2.25, "nearest_neighbours_Å": {"Si": [1.78, 1.81, 1.9]}, "bader_charge_e": -1.68, "largest_move_of_a_film_atom_Å": 0.35, "it_and_its_neighbours_Å": "O 0.00 0.00 -2.25; Si -0.38 -1.54 -1.44; Si -0.34 1.27 -1.00; Si 1.88 -0.19 -2.41"}}, {"site_under_the_outermost_atoms_Å": 4.2, "the_guest_lies": "beside or over the vacancy, rather than in it", "formation_energy_eV": {"rev-vdW-DF2": 3.83, "RPBE": 4.32, "BEEF-vdW": 4.23, "r²SCAN+rVV10": 4.21, "range": "0.49 eV, 12% of their mean size", "signs": "agree"}, "in_rev-vdW-DF2": {"move_off_the_site_Å": 1.59, "height_over_the_clean_face's_outermost_atoms_Å": -3.17, "nearest_neighbours_Å": {"Si": [1.75, 1.76], "Ta": [2.16]}, "bader_charge_e": -1.58, "largest_move_of_a_film_atom_Å": 0.49, "it_and_its_neighbours_Å": "O 0.00 0.00 -3.17; Si 1.70 0.32 -2.87; Si -0.72 -0.52 -1.65; Ta -0.85 1.90 -3.75"}}], "doubts": ["Some of these results are doubtful; see the notes after them."], "notes_on_the_results": {"doubts": ["The state at 0.8 Å has one of the film's atoms 1.3 Å off its site, so its energy includes that rearrangement.", "The state at 0.8 Å isn't the lowest that was found. A structure with one of the film's atoms moved by over 1.5 Å lies 0.29 eV lower, in rev-vdW-DF2 on the structures' mesh, and such structures weren't sought for themselves.", "The state at 1.2 Å isn't the lowest that was found. A structure with the guest over 2.4 Å from the site lies 0.57 eV lower, in rev-vdW-DF2 on the structures' mesh, and such structures weren't sought for themselves."]}, "run_times": ["rev-vdW-DF2 single points on a crystal at several volumes in VASP, 2 runs (1 to 9 atoms): 398 to 716 s each on 16 vCPUs (AMD EPYC).", "RPBE single points on a crystal at several volumes in VASP, 2 runs (1 to 9 atoms): 25 to 119 s each on 16 vCPUs (AMD EPYC).", "BEEF-vdW single points on a crystal at several volumes in VASP, 2 runs (1 to 9 atoms): 386 to 758 s each on 16 vCPUs (AMD EPYC).", "r²SCAN+rVV10 single points on a crystal at several volumes in VASP, 2 runs (1 to 9 atoms): 97 to 454 s each on 16 vCPUs (AMD EPYC).", "a search with the learned potential PET-MAD, 5 runs (76 atoms): 63 to 119 s each on 16 vCPUs (AMD EPYC).", "rev-vdW-DF2 relaxation of a slab in VASP, with the learned potential PET-MAD choosing the steps, 10 runs (76 atoms): 491 to 2,016 s each on 16 vCPUs (AMD EPYC, Intel Xeon).", "rev-vdW-DF2 single point on a slab in VASP, with Bader's charges by critic2, 5 runs (76 atoms): 512 to 619 s each on 16 vCPUs (AMD EPYC, Intel Xeon).", "RPBE, BEEF-vdW and r²SCAN+rVV10 single points on a slab in VASP, 5 runs (76 atoms): 1,958 to 3,296 s each on 16 vCPUs (AMD EPYC, Intel Xeon).", "rev-vdW-DF2 test for spin in VASP, 5 runs (76 atoms): 728 to 2,381 s each on 16 vCPUs (AMD EPYC, Intel Xeon).", "rev-vdW-DF2 relaxation of a molecule, and its single points in four functionals, in VASP, 2 runs (2 to 3 atoms): 132 to 209 s each on 16 vCPUs (AMD EPYC)."]}